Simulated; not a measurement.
{"formula": "Ru4RhGa5", "space_group": "P4/mmm", "property": "plasma frequency and Fermi velocity", "method": {"name": "r²SCAN", "program": "The DFT code and BoltzTraP2 26.3.1", "known_error": "In our tests on 28 metals, its plasma frequencies missed the measured ones by 13% in the median and were mostly too high, most of all in the magnets Fe and FeSn, at 1.7 and 2.6 times the measured."}, "notes": ["BoltzTraP2 interpolated the bands from 952 irreducible k-points. The sums over the Fermi surface are at 300 K, without spin–orbit coupling. The plasma frequency is Drude's, unscreened. All electrons are taken to have one mean free path λ, which isn't calculated. Correlations that make electrons heavier are left out.", "These are the figures of the magnetic order that is given, and can change much with that order."], "caution": "The crystal's structure or ground state is in some doubt; see the notes after the results.", "structure": {"cell": {"a": 2.999, "c": 14.985}, "sites": [["Ru", "2g", 0, 0, 0.1997], ["Ru", "2g", 0, 0, 0.4001], ["Rh", "1a", 0, 0, 0], ["Ga", "1d", 0.5, 0.5, 0.5], ["Ga", "2h", 0.5, 0.5, 0.1024], ["Ga", "2h", 0.5, 0.5, 0.3003]], "relaxed_in": "r²SCAN", "starting_structure": "a calculated one from the Alexandria database"}, "values": {"plasma_frequency_eV": 6.16, "rms_fermi_velocity_1e5_m_per_s": 5.24, "resistivity_times_mean_free_path_1e-16_ohm_m2": 8.32, "lowest_plasma_frequency_eV": 5.16, "highest_plasma_frequency_eV": 6.6, "resistivity_times_mean_free_path_along_best_axis_1e-16_ohm_m2": 7.05, "resistivity_times_mean_free_path_along_worst_axis_1e-16_ohm_m2": 13.0, "spin_polarisation_of_current_percent": 0}, "ground_state": {"method": "r²SCAN", "program": "dft", "energy_above_hull_meV_per_atom": 8, "magnetic_order": "ferromagnetic", "kind_of_order_is_decided_in_this_method": false}, "notes_on_the_results": {"notes": ["The plasma frequency is 6.60 eV in the ab plane and 5.16 along c, with a root mean square of 6.16.", "The resistivity times λ is 7.05 × 10⁻¹⁶ Ω m² in the ab plane and 13.0 along c, with a harmonic mean of 8.32.", "The mean plasma frequency is 4.36 eV for the majority spin and 4.35 eV for the minority spin, which add in squares. In these sums the two spins have 0.36 and 0.35 states per eV and atom, with root-mean-square velocities of 5.23 and 5.26 × 10⁵ m/s. With one relaxation time, the current's spin polarisation is 0%.", "The remaining notes are on the crystal's structure and ground state.", "The magnetic order is undecided, since the lowest states are too close to rank with confidence. DFT often gives a metal weak moments that the real one lacks, so this one's may not be real."]}, "run_times": {"this_property": ["r²SCAN single point with band energies, 8 runs (10 atoms, 676 k-points, spin-polarised): from 16 s (bands at 70 k-points) to 38 s (bands at 320 k-points) on 16 vCPUs (AMD EPYC), summing to 3.7 min.", "BoltzTraP2, band interpolation and Boltzmann transport, 4 runs (10 atoms): from 23 s (24 bands, 387 irreducible k-points) to 38 s (24 bands, 952 irreducible k-points) on 4 vCPUs (Intel Xeon), summing to 1.9 min.", "Together these used 66 vCPU-minutes."]}}